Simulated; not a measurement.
{"formula": "Sc6MnCo5", "space_group": "Immm", "property": "magnetic ground state among collinear orders", "method": {"name": "r²SCAN", "program": "dft", "known_error": "On metals of V to Ni other than oxides and halides in our tests, it told rightly whether a magnet has a net moment or is an antiferromagnet in 82 of 96, made strong magnets' net moments 14% too large on average, and gave moments to 13 of 22 that have no magnetic order. Its competing phases and elements may have used any of our builds. Put on one zero, their energies agreed within 0.13 meV per atom in nine of ten, but about one magnetic run in fifty ended in another state."}, "notes": ["The moments are spins alone, and a site's is that within a sphere whose radius is about 0.4 of its atom's shortest bond.", "A label such as Sc1 counts that element's sites, in the structure's order.", "The polarisation is averaged over about 0.1 eV.", "Moments that are too large can reverse the polarisation's sign, as they do in iron.", "r²SCAN puts the magnetic metals Cr, Fe and Co too low in energy beside many of their compounds, so one that has been made can seem unstable, most of all where that element is among its competing phases.", "In our tests r²SCAN made most magnetic metals' net moments too large, a few by over half. A weak moment can be several times too large, and even a large one may not be real."], "caution": "Some of these results are doubtful; see the notes after them.", "values": {"magnetic_order": "ferromagnetic", "kind_of_order_is_decided_in_this_method": true, "net_moment_μB_per_formula_unit": 4.75, "magnetisation_T": 0.29, "site_moments_μB": {"Sc1": -0.39, "Sc2": -0.38, "Mn": 3.68, "Co1": 1.27, "Co2": 1.28, "Co3": 1.21}, "spin_polarisation_at_fermi_level_percent": 32, "list_of_orders": [{"order": "parallel spins", "energy_meV_per_magnetic_atom": 0}, {"order": "spins opposed in half of the Co2–Mn pairs at 3.11 Å and none of the Co1–Mn pairs at 3.19 Å", "energy_meV_per_magnetic_atom": 21}, {"order": "spins opposed in none of the Co2–Mn pairs at 3.11 Å and all of the Co1–Mn pairs at 3.19 Å", "energy_meV_per_magnetic_atom": 21}, {"order": "spins opposed in all of the Co2–Mn pairs at 3.11 Å and none of the Co1–Mn pairs at 3.19 Å", "energy_meV_per_magnetic_atom": 66}]}, "structure": {"cell": {"a": 4.488, "b": 6.379, "c": 13.483}, "sites": [["Sc", "4g", 0, 0.2623, 0], ["Sc", "8l", 0, 0.2441, 0.3288], ["Mn", "2b", 0, 0.5, 0.5], ["Co", "2c", 0.5, 0.5, 0], ["Co", "4i", 0, 0, 0.1602], ["Co", "4j", 0.5, 0, 0.3326]], "relaxed_in": "r²SCAN", "starting_structure": "a calculated one from the Alexandria database"}, "ground_state": {"method": "r²SCAN", "program": "dft", "energy_above_hull_meV_per_atom": 13}, "notes_on_the_results": {"notes": ["By their coarse meshes of k-points, the list's energies can be several meV off.", "The opposed moments on Sc are too small to count in the order's name, and over 0.5 μB they would make it ferrimagnetic.", "This is the lowest state found from 29 collinear starts. The list's distances and energies, per Mn or Co atom, are from rougher runs with fewer k-points, on the structure relaxed from parallel spins. With the two compared states relaxed and with the full k-points, the best other state lies 13.7 meV per Mn or Co atom higher. The list leaves out further states, from +31 up.", "The best other state, which lay at +21 meV per Mn or Co atom in the rougher runs, has relaxed into a structure that differs from the ground state's by a strain of up to 1.7% and shifts of up to 0.02 Å. A start with parallel spins that is relaxed from there reaches no clearly lower form."]}}